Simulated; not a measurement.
{"formula": "Pu2P3N7", "space_group": "P2_12_12", "property": "magnetic ground state among collinear orders", "method": {"name": "r²SCAN", "program": "dft", "known_error": "On compounds of Ce, Yb and the actinides in our tests, it told rightly whether a magnet has a net moment or is an antiferromagnet in 29 of 41, and gave moments to 30 of 43 that have no magnetic order."}, "notes": ["The moments are spins alone, and a site's is that within a sphere whose radius is about 0.4 of its atom's shortest bond.", "A label such as N3 counts that element's sites, in the structure's order.", "The values with spin–orbit coupling rest on a further run, with no atom moved and the spins started along c. All the others leave it out. A small change in an actinide's spin doesn't show that the coupling matters little.", "A partly filled 5f shell has several states in r²SCAN, and a calculation can end in one that is up to 0.1 eV per atom above the lowest, with another gap and another ranking of the magnetic orders. An order of the 5f electrons can distort a crystal far more here than it really does: in our tests it strained a cubic one by 3.5%.", "The moments on plutonium are the spins alone, without the orbital moment, which opposes the spin and is usually as large or larger. The real moments on plutonium, and their order, may be quite different, or they may vanish. With five 5f electrons plutonium's real moment is about 1 μB at most, and with six it is zero, so a larger spin here doesn't mean a larger real moment.", "r²SCAN puts the filled 5f levels of plutonium too high and the empty ones too low, so the real gap may be much wider than r²SCAN's.", "With spin–orbit coupling a gap in r²SCAN is usually too narrow, so it needn't be nearer the real one than the gap without."], "caution": "Some of these results are doubtful; see the notes after them.", "structure": {"cell": {"a": 7.415, "b": 7.459, "c": 5.206}, "sites": [["Pu", "4c", 0.1765, 0.3504, 0.0066], ["P", "2a", 0, 0, 0.4943], ["P", "4c", 0.141, 0.6417, 0.5295], ["N", "2b", 0, 0.5, 0.6611], ["N", "4c", 0.0815, 0.8356, 0.6733], ["N", "4c", 0.1438, 0.6417, 0.2266], ["N", "4c", 0.166, 0.082, 0.3165]], "relaxed_in": "r²SCAN", "starting_structure": "a guess, made by putting other elements into another crystal's structure, and relaxing or resizing it with learned potentials"}, "values": {"magnetic_order": "ferromagnetic", "kind_of_order_is_decided_in_this_method": false, "net_moment_μB_per_formula_unit": 10.0, "magnetisation_T": 0.81, "site_moments_μB": {"Pu": 4.42, "N3": -0.04}, "with_spin_orbit": {"sizes_of_spin_moments_μB": {"Pu": 4.24}, "net_spin_moment_μB_per_formula_unit": 9.7}, "without_it_on_the_same_k_points": {"sizes_of_spin_moments_μB": {"Pu": 4.42}, "net_spin_moment_μB_per_formula_unit": 10.0}, "list_of_orders_from_another_structure_or_filling": [{"order": "spins opposed in all of the Pu–Pu pairs at 3.49 Å, all at 5.21 Å and all at 5.54 Å", "energy_meV_per_magnetic_atom": -0.3}, {"order": "spins opposed in all of the Pu–Pu pairs at 3.49 Å, none at 5.21 Å and all at 5.54 Å", "energy_meV_per_magnetic_atom": -0.1}, {"order": "parallel spins", "energy_meV_per_magnetic_atom": 0}, {"order": "spins opposed in all of the Pu–Pu pairs at 3.49 Å, none at 5.21 Å and half at 5.54 Å", "energy_meV_per_magnetic_atom": 0.3}]}, "ground_state": {"method": "r²SCAN", "program": "dft", "energy_above_hull_meV_per_atom": 0}, "notes_on_the_results": {"notes": ["By their coarse meshes of k-points, the list's energies can be several meV off.", "The runs in the list of orders had another structure, spin state or filling of the orbitals than the ground state, so their energies don't measure the coupling of its spins.", "The crystal's relaxation began in space group P-42_1m with 24 atoms in the primitive cell, and didn't keep that symmetry.", "The magnetic order is undecided, since an order that lay near or below parallel spins in rougher runs has no final run on this structure. The values are for the lowest that has one.", "This is the lowest state found from 14 collinear starts. The list's distances and energies, per Pu, are from rougher runs with fewer k-points, on the structure to which parallel spins first relaxed. With the two compared states relaxed and with the full k-points, the best other state (spins opposed in all of the pairs at 3.49 Å, none at 5.21 Å and all at 5.54 Å) lies 4.3 meV per Pu higher. The list leaves out further states, from +0.7 up.", "Parallel spins gain 21 meV per Pu by a distortion that changes the crystal's symmetry, to which an opposed order led. Much of that gain may come from another filling of the f orbitals, and not from the atoms' moves.", "Another order, which lay 0.3 meV per Pu below parallel spins in the rougher runs, has no final run on this state's structure. So their lead may be smaller."]}}